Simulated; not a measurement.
{"formula": "YGaTeO6", "space_group": "P-31c", "property": "lattice thermal conductivity", "of": {"temperature_K": 600}, "method": {"name": "the phonons' Boltzmann equation with three-phonon, four-phonon and isotope scattering, and wave-like tunnelling between branches, on forces from r²SCAN", "program": "The DFT code, phono3py 4.13 and FourPhonon 1.3, with our own scripts for the force constants", "known_error": "In our test of r²SCAN near 300 K on 44 crystals that are bonded in three dimensions, it lay typically 13% above single crystals' measured values and 50% above polycrystals', and one in ten was off by a factor of 2."}, "notes": ["The crystal is taken as perfectly ordered, and any mixing of its elements on one kind of site, as in a solid solution, would usually lower the conductivity, and greatly if their masses differ widely.", "The conductivity is a mean over directions, for the perfect lattice as it is at 0 K, whether or not that survives to this temperature.", "The force constants were fitted to the forces in 78 randomly displaced supercells, with Born charges found by perturbation theory with r²SCAN.", "The strongest bonds set the cubic forces' share, which says little of a loosely held atom.", "The carriers' medians are weighted by the heat that each mode carries, and that of the free path needn't be the product of the other two. These medians follow whichever modes still carry the heat, so more scattering can raise them.", "Branches are counted from the lowest at each wavevector.", "The phonons' mesh has 405 wavevectors, and a listed mode's share of the heat is that of all its equivalent wavevectors together. The modes nearest Γ also stand for the longer waves that the mesh misses, so their shares, and those of the lowest frequencies, depend on the mesh.", "Tunnelling between branches is in the conductivity, and is left out of the shares of the heat and of the medians.", "Wavevectors q are in the reciprocal axes of the conventional cell.", "The values leave out spin–orbit coupling.", "The remaining notes are on the crystal's structure and ground state.", "The gap in r²SCAN is typically 20 to 30% too narrow, by our tests."], "structure": {"cell": {"a": 5.101, "c": 9.781}, "sites": [["Y", "2b", 0, 0, 0], ["Ga", "2c", "1/3", "2/3", 0.25], ["Te", "2d", "2/3", "1/3", 0.25], ["O", "12i", 0.0085, 0.3665, 0.6402]], "relaxed_in": "r²SCAN", "starting_structure": "a calculated one from the Alexandria database"}, "values": {"conductivity_W_per_m_K": 5.3, "conductivity_by_axis_W_per_m_K": {"a": 5.7, "b": 5.7, "c": 4.5}, "isotopically_pure_conductivity_W_per_m_K": 5.3, "conductivity_in_100_nm_grains_W_per_m_K": 4.0, "conductivity_by_axis_within_one_100_nm_grain_W_per_m_K": {"a": 4.3, "b": 4.3, "c": 3.4}, "frequency_below_which_heat_is_carried_in_100_nm_grains_cm-1": {"50%": 87, "90%": 232}, "percent_of_heat_by_the_lowest_three_branches_in_100_nm_grains": 58, "lattice_thermal_diffusivity_mm2_per_s": 1.7, "isochoric_heat_capacity_MJ_per_m3_K": 3.1, "heat_carriers": {"median_free_path_nm": 24, "median_speed_km_per_s": 3.4, "median_lifetime_ps": 5.8, "percent_of_heat_capacity_that_carries_half_the_heat": 0.88}, "frequency_below_which_heat_is_carried_cm-1": {"50%": 72, "90%": 197}, "percent_of_heat_by_frequency_cm-1": {"0 to 50": 22, "50 to 100": 47, "100 to 150": 17, "150 to 200": 4, "200 to 250": 3, "250 to 300": 1, "300 to 350": 2, "over 350": 4}, "percent_of_heat_by_branch": {"1": 23, "2": 22, "3": 21, "4": 6, "5": 9, "6": 3, "7 to 54": 15}, "modes_that_carry_the_most_heat": [{"branch": 3, "at": "q = (1/9, 0, 0)", "equivalent_wavevectors": 6, "frequency_cm-1": 60, "speed_km_per_s": 7.0, "lifetime_ps": 14, "percent_of_heat": 7.8}, {"branch": 1, "at": "q = (1/9, 0, 1/5)", "equivalent_wavevectors": 12, "frequency_cm-1": 37, "speed_km_per_s": 3.4, "lifetime_ps": 32, "percent_of_heat": 6.9}, {"branch": 3, "at": "q = (1/9, 0, 1/5)", "equivalent_wavevectors": 12, "frequency_cm-1": 73, "speed_km_per_s": 6.5, "lifetime_ps": 6.6, "percent_of_heat": 5.1}, {"branch": 2, "at": "q = (1/9, 0, 1/5)", "equivalent_wavevectors": 12, "frequency_cm-1": 39, "speed_km_per_s": 4.1, "lifetime_ps": 15, "percent_of_heat": 4.6}, {"branch": 3, "at": "q = (0, 0, 1/5)", "equivalent_wavevectors": 2, "frequency_cm-1": 40, "speed_km_per_s": 5.8, "lifetime_ps": 34, "percent_of_heat": 3.6}, {"branch": 2, "at": "q = (1/9, 0, 0)", "equivalent_wavevectors": 6, "frequency_cm-1": 36, "speed_km_per_s": 4.3, "lifetime_ps": 14, "percent_of_heat": 2.9}, {"branch": 1, "at": "q = (1/9, 0, 0)", "equivalent_wavevectors": 6, "frequency_cm-1": 26, "speed_km_per_s": 3.0, "lifetime_ps": 26, "percent_of_heat": 2.7}, {"branch": 5, "at": "q = (1/9, 0, 2/5)", "equivalent_wavevectors": 12, "frequency_cm-1": 96, "speed_km_per_s": 5.3, "lifetime_ps": 4.6, "percent_of_heat": 1.9}], "heat_capacity_weighted_anharmonic_linewidth_percent_of_frequency": 2.7, "cubic_forces_at_classical_thermal_displacements_percent_of_harmonic": 18, "four_phonon_percent_of_heat_carrying_phonons_scattering": 5, "tunnelling_percent_of_conductivity": 10}, "ground_state": {"method": "r²SCAN", "program": "dft", "energy_above_hull_meV_per_atom": 0, "magnetic_order": "none"}, "notes_on_the_results": {"notes": ["The conductivity would be 5% higher without four-phonon scattering, and 1% higher in the relaxation-time approximation.", "Our own correction for the longest sound waves, which phono3py's mesh samples poorly, gives 13% of the conductivity.", "The grains' walls are taken to scatter every phonon. The conductivity in grains includes 0.54 W/(m K) of tunnelling, which was calculated again with the walls' scattering added to the modes' widths. The values by axis within one grain include tunnelling.", "Tunnelling isn't calculated again for the mean values without four-phonon scattering and with one isotope of each element, but is held at 0.54 W/(m K).", "By the fitted force constants, the lowest optical mode at Γ is 102 cm⁻¹, moving the atoms mostly perpendicular to c, with 44% of its kinetic energy on Te, 30% on O and 26% on Ga; and the lowest mode of the waves that double the cell, at M, is 62 cm⁻¹, with 47% of its kinetic energy on Y, 24% on Te, 16% on Ga and 13% on O. A mode can be low because its atoms are heavy, so these shares needn't show which atom is held most loosely.", "A separate calculation of its harmonic spectrum, by frozen waves, found no imaginary mode at its own wavevectors."]}, "run_times": {"this_property": ["Drawing of randomly displaced supercells: 2 s on 4 vCPUs (AMD EPYC).", "r²SCAN single point, 76 runs: from 8 s (54 atoms, 2×2×2 k-mesh) to 23 s (90 atoms, 2×2×2 k-mesh) on 16 vCPUs (AMD EPYC), summing to 17 min.", "r²SCAN single point, 6 runs (54 atoms, 6 k-points): 21 to 26 s each on 4 vCPUs (AMD EPYC), summing to 2.4 min.", "r²SCAN DFPT permittivity and Born charges with their ground state (18 atoms, 48 k-points, further k-points of its own for the field's response): 16 s on 16 vCPUs (AMD EPYC).", "phono3py and FourPhonon, phonon Boltzmann transport with three-phonon scattering and randomly sampled four-phonon processes, after a fit of force constants to given forces (18 atoms, 405 three-phonon q-points): 3.6 min on 16 vCPUs (AMD EPYC).", "Together these used 5.6 vCPU-hours."]}}